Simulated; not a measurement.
{"formula": "Sr5Ge2N6", "space_group": "C2/c", "property": "point defect", "of": {"defect": "C on N's site", "site": ["N", "8f", 0.2169, 0.0744, 0.4364]}, "method": {"name": "r²SCAN supercell at one k-point, searched from several starting structures in PBEsol, corrected for its size, and set against HSE06's band edges", "program": "VASP 6.6.1, with our DFT code for the band edges and the permittivity, and pydefect 0.10.1 for the correction", "known_error": "Twenty-four acceptors' levels were 0.26 eV from measured ones on average, and mostly too deep; formation energies were 0.5 eV off for Schottky and Frenkel pairs, nearly all in halides, and a like calculation of neutral oxygen vacancies was 0.8 eV off."}, "notes": ["The remaining notes are on the crystal's structure and ground state.", "The gap in r²SCAN is typically 20 to 30% too narrow, by our tests."], "caution": "Some of these results are doubtful; see the notes after them.", "structure": {"cell": {"a": 10.381, "b": 6.556, "c": 13.561, "beta": 100.17}, "sites": [["Sr", "4e", 0, 0.1215, 0.25], ["Sr", "8f", 0.0581, 0.2344, 0.9968], ["Sr", "8f", 0.1553, 0.4122, 0.7155], ["Ge", "8f", 0.223, 0.3746, 0.4239], ["N", "8f", 0.0564, 0.4613, 0.373], ["N", "8f", 0.1484, 0.0435, 0.6483], ["N", "8f", 0.2169, 0.0744, 0.4364]], "relaxed_in": "r²SCAN", "starting_structure": "a calculated one from the Materials Project"}, "values": {"host_band_gap_eV": 2.51, "stable_charges": [1, 0, -1], "transition_levels": [{"charges": "+1/0", "above_valence_band_eV": 0.23, "below_conduction_band_eV": 2.28}, {"charges": "0/-1", "above_valence_band_eV": 1.44, "below_conduction_band_eV": 1.07}], "formation_energy_with_fermi_level_at_valence_band_top_eV": {"+1": 3.65, "0": 3.88, "-1": 5.31}, "formation_energy_with_fermi_level_in_mid_gap_eV": 3.88, "growth_for_these_energies": {"chemical_potentials_from_elements_at_0_K_eV": {"C": -1.65, "N": -0.76}, "in_equilibrium_with": ["solid Sr₂GeN₂ from the Materials Project", "solid SrCN₂ from the Materials Project", "solid Sr₃GeN₃ from OQMD"]}, "unpaired_electrons": {"+1": 0, "0": 1, "-1": 0}, "capture_of_a_carrier": {"charge_before": -1, "captures": "hole", "zero_phonon_line_eV": 1.44, "relaxation_energy_eV": 0.61, "mean_phonon_energy_meV": 48, "huang_rhys_factor": 12.6, "classical_barrier_to_nonradiative_capture_eV": 0.28, "emission_peak_if_radiative_eV": 0.83, "emission_width_at_300_K_eV": 0.47}}, "ground_state": {"method": "r²SCAN", "program": "our DFT code", "energy_above_hull_meV_per_atom": 0, "magnetic_order": "none"}, "notes_on_the_results": {"notes": ["Charges from +1 to −1 were calculated, in a supercell of 78 atoms whose images lie 10.4 Å apart. There, at one mean-value k-point, away from Γ, VASP relaxed ten defect structures with PBEsol, and then, with r²SCAN, the best at each charge that the defect held. A relaxation stops, often at its first step in the second functional, once it is predicted to gain under 4 meV more in the first or 8 meV in the second, and that gain is counted. One that runs out of steps may have up to 50 meV left. The size correction (after Kumagai and Oba) uses a static permittivity of 17 to 37 by axis. Of three sites it is on the one that is lowest at a charge of −1, by 0.54 and 0.75 eV in PBEsol. Its other charges were started only there, and on another site its levels may differ.", "Aligned by the mean electrostatic potential, HSE06's valence-band top lies 0.54 eV below r²SCAN's, and its conduction-band bottom 0.09 eV above r²SCAN's, whose gap is 1.87 eV with the supercell's settings. Unless it is said below, a deep level stays put while those edges move, so its depth changes by that edge's shift.", "At a charge of −1, it has 2 Ge at 1.97 to 2.03 Å and 3 Sr at 2.71 to 2.89 Å, where N had 2 Ge at 1.92 to 1.98 Å and 3 Sr at 2.64 to 3.09 Å. At a charge of 0, with one unpaired electron and 62% of the atoms' spin on one C, it has 2 Ge at 2.01 to 2.06 Å and 2 Sr at 2.71 to 2.90 Å, where N had 2 Ge at 1.92 to 1.98 Å and 2 Sr at 2.64 to 2.82 Å. At a charge of +1, it has 2 Ge at 2.00 to 2.05 Å and 2 Sr at 2.72 to 2.94 Å, where N had 2 Ge at 1.92 to 1.98 Å and 2 Sr at 2.64 to 2.82 Å.", "By these energies the crystal can't form from N₂ at 1000 K and 1 bar (−1.03 eV for N), so the growth that needs the least of that gas is taken, whether or not it is the best.", "At a charge of −1 the defect can capture a hole from the valence-band top, which frees 1.44 eV. The atoms then move, by 2.7 amu^½ Å in mass-weighted distance, and give 0.61 eV to phonons, so the emission peaks at 0.83 eV. Of that relaxation, 0.26 eV is the correction for the cell's size, mostly for the ions' polarisation beyond it. The motion and its forces are only those within the cell. By the forces that set off that motion, the phonons' mean energy is 48 meV, and so the Huang–Rhys factor is 13. That makes the band 0.40 eV wide at half its height in the cold, and 0.47 eV at 300 K. The two states' parabolas cross 0.28 eV up, which is the classical barrier to capture without light. Any error in HSE06's gap passes into these energies. Stiff modes rule the phonons' mean energy, so the Huang–Rhys factor is a lower bound. The hole is taken from its band's edge, though by this method it first traps itself in this crystal, by perhaps 0.21 eV, which would lower the zero-phonon line by as much. In our tests in GaN, this method's emission peaks were 0.15 to 0.9 eV too low.", "The level (+1/0) lies inside r²SCAN's own valence band, and would leave the gap if it moved with that edge to HSE06's. By this method, the last hole at a charge of +1 is bound hardly more deeply, if at all, than one that traps itself in the perfect crystal, which gains perhaps 0.21 eV with its self-interaction avoided. So it may belong or pass to the host, and that charge may not be stable. Only the nearest neighbours are listed, so longer bonds may be left out. HSE06 often makes so wide a gap too narrow, by a few tenths of an eV or, in the widest, by over 2 eV, so levels may lie further from one edge or both than is given, and one just inside the true gap may be missed. The edges' error also passes into the formation energies of charged states, and of those with a shallow or localised carrier."]}, "run_times": {"this_property": ["Our DFT code, r²SCAN single point (26 atoms, 24 k-points): 23 s on 4 vCPUs (AMD EPYC).", "Our DFT code, HSE06 single point with band energies (26 atoms, 30 k-points, bands at 3 k-points): 4.0 min on 16 vCPUs (AMD EPYC).", "Our DFT code, r²SCAN single point with band energies (26 atoms, 50 k-points, bands at 4 k-points): 26 s on 16 vCPUs (Intel Xeon).", "Our DFT code, r²SCAN DFPT Γ-point phonons, permittivity and Born charges with their ground state (26 atoms, 32 k-points, further k-points of its own for the field's response): 2.4 min on 16 vCPUs (AMD EPYC).", "Our DFT code, r²SCAN DFPT Γ-point phonons with their ground state (26 atoms, 147 k-points): 4.1 min on 16 vCPUs (AMD EPYC).", "pydefect, finite-size charge corrections, 11 runs: 3 s each on 4 vCPUs (AMD EPYC), summing to 33 s.", "Its runs, timed or not, include those on the perfect crystal, and any on an element, but not those behind its hull of competing phases."]}}